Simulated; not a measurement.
{"formula": "Ag2PbNpBr8", "space_group": "P-1", "property": "band gap", "method": {"name": "HSE06, without phonons or spin–orbit coupling", "program": "dft", "known_error": "We have no test on such magnets, and in our tests on four magnetic dioxides of actinides HSE06 missed the measured gap by 0.3 eV on average."}, "notes": ["The least direct gap is taken within one spin.", "Spin–orbit coupling, which is left out, splits a partly filled f shell, and may change this gap markedly.", "Coordinates of k are in the reciprocal axes of the conventional cell.", "The remaining notes are on the crystal's structure and ground state.", "A partly filled 5f shell has several states in r²SCAN, and a calculation can end in one that is up to 0.1 eV per atom above the lowest, with another gap and another ranking of the magnetic orders.", "The ground state's moments on neptunium are the spins alone, without the orbital moments that spin–orbit coupling brings. The real moments on neptunium, and their order, may be quite different, or they may vanish.", "r²SCAN puts the filled 5f levels of neptunium too high and the empty ones too low, so the real gap may be much wider than r²SCAN's, as it was by 1.5 to 2 eV in our tests of three dioxides.", "r²SCAN+rVV10 can choose the wrong magnetic order, or give one to a crystal that really has none."], "caution": "The crystal's structure or ground state is in some doubt; see the notes after the results.", "structure": {"cell": {"a": 6.802, "b": 6.818, "c": 8.773, "alpha": 71.33, "beta": 89.8, "gamma": 78.95}, "sites": [["Ag", "2i", 0.502, 0.2936, 0.1919], ["Pb", "1a", 0, 0, 0], ["Np", "1b", 0, 0, 0.5], ["Br", "2i", 0.083, 0.2768, 0.2016], ["Br", "2i", 0.1319, 0.233, 0.6703], ["Br", "2i", 0.3762, 0.7605, 0.514], ["Br", "2i", 0.4133, 0.7415, 0.0884]], "relaxed_in": "r²SCAN+rVV10", "starting_structure": "a calculated one from the Alexandria database"}, "values": {"band_gap_eV": 1.79, "gap_type": "indirect, but nearly direct", "valence_top_at": "zone-boundary point k = (0.5, 0, −0.5)", "conduction_bottom_at": "zone-boundary point k = (0.5, 0, 0)", "least_direct_gap_eV": 1.81, "least_direct_gap_at": "zone-boundary point k = (0.5, 0, −0.5)", "band_gap_with_spin_orbit_eV": null}, "ground_state": {"method": "r²SCAN+rVV10", "program": "dft", "energy_above_hull_meV_per_atom": 29, "band_gap_eV": 0.83, "band_gap_with_spin_orbit_eV": 0.84, "magnetic_order": "ferromagnetic", "kind_of_order_is_decided_in_this_method": false}, "notes_on_the_results": {"notes": ["Both edges belong to the majority spin.", "HSE06 with spin–orbit coupling isn't set up here for magnets. The change that the coupling makes in r²SCAN+rVV10 would leave a gap of 1.80 eV, but what it does to this partly filled shell there needn't hold in HSE06.", "The remaining notes are on the crystal's structure and ground state.", "The magnetic order is undecided, since the lowest states are too close to rank with confidence.", "The gap depends on the order: in r²SCAN+rVV10 and on the same k-points, another state, with opposed spins and no net moment, has a gap that is 0.05 eV wider."]}, "run_times": {"this_property": ["HSE06 single point with band energies, 2 runs (12 atoms, 18 k-points, bands at 6 k-points, spin-polarised): 3.7 to 6.3 min each on 16 vCPUs.", "PBEsol+U single point, 2 runs (12 atoms, 12 k-points, spin-polarised): 27 s to 2.8 min each on 4 vCPUs (Intel Xeon).", "PBEsol+U search for the lowest filling of the orbitals (12 atoms, 12 k-points, spin-polarised, light settings): 3.1 min on 4 vCPUs (Intel Xeon).", "Together these used 3.1 vCPU-hours."]}}